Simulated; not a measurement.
{"formula": "La2MgIn2", "space_group": "P4/mbm", "property": "relaxed structure and formation energy", "method": {"name": "r²SCAN", "program": "dft", "known_error": "On alloys and other crystals with few anions or none in our tests, it missed measured formation enthalpies by 0.05 eV per atom and volumes by 1.5% on average. Its competing phases and elements may have used any of our builds. Put on one zero, their energies agreed within 0.13 meV per atom in nine of ten, but about one magnetic run in fifty ended in another state."}, "notes": ["A learned potential took the relaxation's first steps, and DFT finished it. No distortion of lower symmetry was looked for, except any that an order of spins or orbitals brings, so the crystal may be unstable against one.", "The hull is built from a list of measured and predicted phases of these elements, in the same method. Most of those were relaxed by a learned potential and then loosely by DFT, which in a few left the potential's cell as it was.", "The states at the Fermi level are averaged over about 0.1 eV.", "The formation energy is relative to double hcp La, hcp Mg and tetragonal In.", "Our list of phases has no other structure of this formula, so none was compared."], "caution": "Some of these results are doubtful; see the notes after them.", "values": {"formation_energy_eV_per_atom": -0.529, "energy_above_hull_meV_per_atom": 61, "cohesive_energy_eV_per_atom": 3.4, "band_gap_eV": 0.0, "states_at_fermi_level_per_eV_per_atom": 0.75, "unenhanced_sommerfeld_coefficient_mJ_per_K2_per_mol_of_atoms": 1.76, "density_g_per_cm3": 5.72, "volume_Å3_per_atom": 30.89, "magnetic_order": "ferromagnetic", "kind_of_order_is_decided_in_this_method": true, "net_moment_μB_per_formula_unit": 0.57, "dimensions_of_bonding": 3, "is_polar": false, "nearest_neighbours_Å": {"In–In": 3.02, "Mg–In": 3.08, "La–In": 3.33}, "neighbours": {"La": "6 In (2 at 3.33 and 4 at 3.43 Å), 5 La (1 at 3.69 and 4 at 4.18 Å) and 4 Mg at 3.85 Å", "Mg": "4 In at 3.08 Å and 8 La at 3.85 Å [cuboctahedron]", "In": "1 In at 3.02 Å, 2 Mg at 3.08 Å and 6 La (2 at 3.33 and 4 at 3.43 Å)"}, "lowest_mixture_of_other_formulas": [{"formula": "LaMgIn", "space_group": "P-62m", "share_of_atoms": 0.6, "formation_energy_eV_per_atom": -0.542, "structure_is_by_analogy": true}, {"formula": "LaIn", "space_group": "I4/mmm", "share_of_atoms": 0.4, "formation_energy_eV_per_atom": -0.66, "structure_is_from": "our own calculations"}], "energy_above_that_mixture_meV_per_atom": 61}, "structure": {"cell": {"a": 7.907, "c": 4.941}, "sites": [["La", "4g", 0.165, 0.665, 0], ["Mg", "2b", 0, 0, 0.5], ["In", "4h", 0.3649, 0.8649, 0.5]], "relaxed_in": "r²SCAN", "before_relaxation": {"source": "a calculated one from the Alexandria database", "space_group": "P4/mbm", "cell": {"a": 7.848, "c": 4.982}, "sites": [["La", "4g", 0.167, 0.667, 0], ["Mg", "2b", 0, 0, 0.5], ["In", "4h", 0.364, 0.864, 0.5]]}}, "notes_on_the_results": {"notes": ["DFT often gives a metal weak moments that the real one lacks, so this one's may not be real."]}, "run_times": {"relaxation_and_ground_state": ["The learned potential PET-MAD, first guess at the structure, which DFT may not use (10 atoms): 17 s on 4 vCPUs (AMD EPYC).", "r²SCAN single point, 5 runs (10 atoms): from 22 s (45 k-points, spin-polarised) to 35 s (175 k-points, spin-polarised, light settings) on 4 vCPUs, summing to 2.2 min.", "r²SCAN single point, 6 runs (spin-polarised): from 14 s to 30 s (both of those: 20 atoms, 64 k-points, light settings) on 16 vCPUs (Intel Xeon), summing to 2.2 min.", "r²SCAN relaxation, 2 runs (10 atoms, 128 k-points): 16 s (4 steps) and 29 s (spin-polarised, 5 steps) on 16 vCPUs (Intel Xeon).", "r²SCAN single point with band energies (10 atoms, 300 k-points, bands at 93 k-points, spin-polarised): 31 s on 16 vCPUs (Intel Xeon).", "Together these used 66 vCPU-minutes."]}}